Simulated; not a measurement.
{"formula": "CsFe(HPO4)F2", "space_group": "C222_1", "property": "electric field gradients and quadrupole couplings", "method": {"name": "r²SCAN+U (U = 2.5 eV on Fe)", "program": "dft", "known_error": "In our tests on 74 crystals, none a known magnet or with a U, 83 quadrupole couplings lay typically 10% from the measured ones, but small ones can be far off, and in four salts with nearly degenerate d orbitals Fe's Mössbauer splittings were mostly 1.6 to 3 times too large."}, "notes": ["The gradients are for atoms at rest. Vzz is the tensor's principal value of largest size. A coupling is the size of eQVzz/h, for the isotope's tabulated quadrupole moment Q (Stone, IAEA, INDC(NDS)-0833, 2021). A site's number counts its element's sites in the structure's order.", "The gradients are those of the magnetic state, whose order, uneven filling of the orbitals or slight distortion can give a site a gradient or an asymmetry that the structure's symmetry forbids. Where it makes a site's atoms differ, the largest is given. An NQR line leaves out the hyperfine field of that order, which would split it.", "Our tests had no ²H. Where water or a CH₃, NH₃ or NH₄ group turns, a measured coupling is an average, and can be far smaller.", "The remaining notes are on the crystal's structure and ground state.", "In our tests on oxides, the gap in r²SCAN with a U missed measured ones by 0.5 eV on average, and was about as often too wide as too narrow.", "r²SCAN+U can choose the wrong magnetic order, or give one to a crystal that really has none."], "caution": "Some of these results are doubtful; see the notes after them.", "structure": {"cell": {"a": 9.799, "b": 11.77, "c": 9.921}, "sites": [["Cs", "4a", 0.2307, 0, 0], ["Cs", "4b", 0, 0.2643, 0.25], ["Fe", "8c", 0.127, 0.3645, 0.8837], ["H", "8c", 0.1236, 0.0286, 0.6296], ["P", "8c", 0.1388, 0.2107, 0.6106], ["O", "8c", 0.044, 0.2976, 0.5456], ["O", "8c", 0.0662, 0.0923, 0.5948], ["O", "8c", 0.1646, 0.2353, 0.7597], ["O", "8c", 0.2255, 0.291, 0.0342], ["F", "4a", 0.5939, 0, 0], ["F", "4b", 0, 0.5592, 0.25], ["F", "8c", 0.2171, 0.0603, 0.3047]], "relaxed_in": "r²SCAN+U (U = 2.5 eV on Fe)", "starting_structure": "a calculated one from the Materials Cloud three-dimensional crystals database, as copied in the data set Massive Atomic Diversity"}, "values": {"sites": {"Cs1": {"Vzz_1e21_V_per_m2": 1.65, "asymmetry": 0.21, "isotope": "133Cs", "quadrupole_coupling_size_MHz": 0.136, "highest_NQR_line_MHz": 0.029}, "Cs2": {"Vzz_1e21_V_per_m2": 11.4, "asymmetry": 0.8, "isotope": "133Cs", "quadrupole_coupling_size_MHz": 0.946, "highest_NQR_line_MHz": 0.189}, "Fe": {"Vzz_1e21_V_per_m2": -2.93, "asymmetry": 0.39}, "H": {"Vzz_1e21_V_per_m2": 2.77, "asymmetry": 0.12, "isotope": "2H", "quadrupole_coupling_size_MHz": 0.191, "highest_NQR_line_MHz": 0.149}, "P": {"Vzz_1e21_V_per_m2": 1.76, "asymmetry": 0.32}, "O1": {"Vzz_1e21_V_per_m2": 8.86, "asymmetry": 0.34, "Vzz_axis": "towards a neighbouring P", "isotope": "17O", "quadrupole_coupling_size_MHz": 5.48, "highest_NQR_line_MHz": 1.61}, "O2": {"Vzz_1e21_V_per_m2": 11.4, "asymmetry": 0.94, "Vzz_axis": "at 34° to the line to its nearest atom, an H", "isotope": "17O", "quadrupole_coupling_size_MHz": 7.05, "highest_NQR_line_MHz": 1.88}, "O3": {"Vzz_1e21_V_per_m2": 9.34, "asymmetry": 0.36, "Vzz_axis": "towards a neighbouring P", "isotope": "17O", "quadrupole_coupling_size_MHz": 5.78, "highest_NQR_line_MHz": 1.69}, "O4": {"Vzz_1e21_V_per_m2": 9.52, "asymmetry": 0.16, "Vzz_axis": "towards a neighbouring P", "isotope": "17O", "quadrupole_coupling_size_MHz": 5.89, "highest_NQR_line_MHz": 1.76}, "F1": {"Vzz_1e21_V_per_m2": 11.1, "asymmetry": 0.08}, "F2": {"Vzz_1e21_V_per_m2": 8.39, "asymmetry": 0.54}, "F3": {"Vzz_1e21_V_per_m2": 6.71, "asymmetry": 0.29}}}, "ground_state": {"method": "r²SCAN+U", "program": "dft", "energy_above_hull_meV_per_atom": 0, "magnetic_order": "antiferromagnetic"}, "notes_on_the_results": {"notes": ["By Löwdin's projections, O2's p orbital along the axis of Vzz holds 1.47 electrons, and the two across it 1.79 each on average; O3's p orbital along the axis of Vzz holds 1.57 electrons, and the two across it 1.78 each on average; O4's p orbital along the axis of Vzz holds 1.57 electrons, and the two across it 1.78 each on average. These counts move charge from anions to cations, so they compare only between sites with like neighbours, and to about 0.03 electron. In our tests such counts followed large changes of a gradient, but not always those of about 10%.", "Where the asymmetry is near 1, Vzz's sign and axis say little."]}, "run_times": {"this_property": ["r²SCAN+U single point with electric field gradients (80 atoms, 36 k-points, spin-polarised): 2.6 min on 16 vCPUs (AMD EPYC).", "r²SCAN+U single point (80 atoms, 36 k-points, spin-polarised): 4.3 min on 16 vCPUs (AMD EPYC).", "Together these used 1.8 vCPU-hours."]}}